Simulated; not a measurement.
{"formula": "BaZn2(PO4)2", "space_group": "P2_1/c", "property": "spin–orbit splittings at the band edges", "method": {"name": "r²SCAN with spin–orbit coupling", "program": "dft", "known_error": "In our tests on 11 semiconductors with no atom heavier than tellurium, r²SCAN's split-off energies were typically 5% under the measured ones (in Carrier and Wei, arXiv:cond-mat/0403409), while its gaps are usually too narrow, and its spin splittings have had only one test against measurement (Sakano et al., arXiv:1205.3005)."}, "notes": ["The bands, and so the gap, were made self-consistent with spin–orbit coupling, with no atom moved.", "The crystal has an inversion, which with time reversal keeps every level twofold, so no band's spins are split.", "Coordinates of k are in the reciprocal axes of the conventional cell.", "The remaining notes are on the crystal's structure and ground state.", "The gap in r²SCAN is typically 20 to 30% too narrow, by our tests."], "structure": {"cell": {"a": 8.594, "b": 9.773, "c": 9.141, "beta": 91.41}, "sites": [["Ba", "4e", 0.2466, 0.0843, 0.1041], ["Zn", "4e", 0.085, 0.6814, 0.0586], ["Zn", "4e", 0.4271, 0.0745, 0.7102], ["P", "4e", 0.0578, 0.0888, 0.742], ["P", "4e", 0.4528, 0.7029, 0.0734], ["O", "4e", 0.0058, 0.0513, 0.3076], ["O", "4e", 0.045, 0.6328, 0.6294], ["O", "4e", 0.0521, 0.1921, 0.6159], ["O", "4e", 0.226, 0.0799, 0.8042], ["O", "4e", 0.297, 0.6528, 0.0096], ["O", "4e", 0.4216, 0.1933, 0.5443], ["O", "4e", 0.4446, 0.6462, 0.6237], ["O", "4e", 0.4947, 0.1111, 0.2962]], "relaxed_in": "r²SCAN", "starting_structure": "a measured one from the Crystallography Open Database"}, "values": {"r²SCAN_gap_without_the_coupling_eV": 4.81, "r²SCAN_gap_with_the_coupling_eV": 4.81, "valence_top_at": "near k = (0, 0.42, 0)", "conduction_bottom_at": "Γ", "valence_spin_splitting_meV": 0, "valence_spin_splitting_coefficient_α_eV_Å": 0, "conduction_spin_splitting_meV": 0, "conduction_spin_splitting_coefficient_α_eV_Å": 0}, "ground_state": {"method": "r²SCAN", "program": "dft", "energy_above_hull_meV_per_atom": 0, "magnetic_order": "none"}, "notes_on_the_results": {"notes": ["Without the coupling, neither edge is a threefold level that lies clear of the other bands, so no split-off energy is given."]}, "run_times": {"this_property": ["r²SCAN+SOC single point with band energies (52 atoms, 16 k-points, with a search for the band edges over many further k-points): 71 s on 16 vCPUs (AMD EPYC)."]}}